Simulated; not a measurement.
{"formula": "Y3Rh2Pt", "space_group": "P4/mmm", "property": "optical response and colour of a metal", "method": {"name": "r²SCAN", "program": "dft", "known_error": "In our tests on 21 metals, its reflectance near 633 nm missed the measured one by 4 percentage points in the median, but by 19 to 28 in copper, TiN and AuAl₂, and in an earlier test by 38 in VN."}, "notes": ["The spectrum is that of independent particles, without local fields or spin–orbit coupling. The free electrons' damping isn't calculated, but taken as 0.1 eV. The transitions between bands are smeared by 0.1 eV, and their lifetimes, which would smooth peaks and dips, are left out.", "A reflectance is a flat surface's at normal incidence, and the colour is that of its mirror reflection in daylight. They and ε are means over polarisations. The film is free-standing and has that mean ε, and the sunlight is AM1.5G. The sphere is far smaller than the wavelength, and a value for a range is a mean over photon energy.", "The lowest plasmon is taken as the first energy at which ε₁ rises through zero with an ε₂ under 2, or under 5 if that zero is sharp. The strongest peak of energy loss can lie far higher. Over 8 eV ε₁ often grazes zero, so the plasmon can be many eV wide, and another zero could have counted. Its energy hasn't been tested against measurement."], "values": {"unscreened_plasma_energy_of_free_electrons_eV": 5.05, "least_unscreened_plasma_energy_over_polarisations_eV": 4.6, "polarisation_of_plasmon_and_onset": "along c", "lowest_plasmon_eV": 11.54, "interband_onset_eV": null, "reflectance_percent": {"450 nm": 34, "550 nm": 47, "633 nm": 57, "650 nm": 59}, "permittivity_at_633_nm": {"ε1": -5.7, "ε2": 9.7}, "interband_ε2": {"0.5 eV": 68, "0.75 eV": 52, "1 eV": 25, "1.25 eV": 18, "1.5 eV": 14, "2 eV": 9.1, "3 eV": 8.1, "5 eV": 9.2}, "plasmonic_quality_−ε1/ε2_at_633_nm": 0.59, "colour_CIELAB": {"L*": 74, "a*": 5, "b*": 15, "C*": 16}, "sunlight_absorbed_by_an_opaque_piece_percent": 38, "daylight_through_a_10_nm_film_percent": 45, "width_of_hyperbolic_range_eV": 0.0, "absorption_of_a_small_sphere_in_water_um2_per_um3": {"400 to 700 nm": 26, "700 to 1350 nm": 6.0}, "mean_interband_ε2_from_800_to_2500_nm": 33}, "structure": {"cell": {"a": 3.425, "c": 10.397}, "sites": [["Y", "1a", 0, 0, 0], ["Y", "2g", 0, 0, 0.3301], ["Rh", "2h", 0.5, 0.5, 0.1658], ["Pt", "1d", 0.5, 0.5, 0.5]], "relaxed_in": "r²SCAN", "starting_structure": "a calculated one from the Alexandria database"}, "ground_state": {"method": "r²SCAN", "program": "dft", "energy_above_hull_meV_per_atom": 26, "magnetic_order": "none"}, "notes_on_the_results": {"notes": ["The free electrons' plasma energy is 5.05 eV (4.6 across c and 5.9 along c). The plasmon is given for light polarised along c, where the crystal conducts best. That polarisation's ε₁ first rises through zero at 2.52 eV, but with an ε₂ of 5.7 that is too damped to count as a plasmon. The lowest zero that is sharp, or has little loss, is the plasmon at 11.54 eV.", "Up to 8 eV, the mean ε₂ of the transitions between bands has a local peak of 12 at 4.5 eV. For light polarised along c, the ε₂ of the transitions between bands is already over 1 at 0.3 eV, the lowest energy that is looked at, so no onset is given. A clear window, in which it stays under 1 just above the plasmon, is looked for only where the plasmon lies under 5 eV.", "At 633 nm, depending on the polarisation, it reflects 56% across c and 60% along c, a contrast of 4 points.", "Between 0.5 and 5 eV, a small sphere of it in water absorbs with its most prominent peak at 2.36 eV, where its cross-section for each volume is 32 μm² per μm³ and ε is −2.3 + 6.1i for the polarisation that absorbs most. By 5 eV that cross-section has risen further, to 52. The sphere's plasmon needs ε₁ near −3.5 and a small ε₂.", "From 5.29 eV to 5.50 eV, ε₁ is negative for one polarisation and positive for another. But to count as hyperbolic it has to be larger in size than ε₂ in both, and no such range is 0.05 eV wide. Within that stretch it comes nearest at 5.43 eV, where ε is −0.62 + 10i across c and 0.66 + 10i along c."]}, "run_times": {"this_property": ["r²SCAN single point with independent-particle optics (6 atoms, 486 k-points, 111 bands, k·p interpolation between the k-points): 78 s on 4 vCPUs (AMD EPYC)."]}}